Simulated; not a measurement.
{"formula": "Ca2IrAu3Ga4", "space_group": "P-4m2", "property": "relaxed structure and formation energy", "method": {"name": "r²SCAN", "program": "our DFT code", "known_error": "On alloys and other crystals with few anions or none in our tests, it missed measured formation enthalpies by 0.05 eV per atom and volumes by 1.5% on average. Its competing phases and elements may have used any of our builds. Put on one zero, their energies agreed within 0.13 meV per atom in nine of ten, but about one magnetic run in fifty ended in another state."}, "notes": ["A learned potential took the relaxation's first steps, and DFT finished it. No distortion of lower symmetry was looked for, except any that an order of spins or orbitals brings, so the crystal may be unstable against one.", "The values with spin–orbit coupling rest on a further run, with no atom moved. All the others leave it out. In our tests on six compounds, our DFT code and VASP differed by 0.01 eV per atom on average in the coupling's effect on the formation energy.", "The hull is built from a list of measured and predicted phases of these elements, in the same method. Most of those were relaxed by a learned potential and then loosely by DFT, which in a few left the potential's cell as it was.", "In our tests the cohesive energies of 22 transition metals missed by 0.4 eV per atom on average, and a compound carries its elements' errors in proportion.", "The states at the Fermi level are averaged over about 0.1 eV.", "A label such as Au1 counts that element's sites, in the structure's order.", "The formation energy is relative to fcc Ca, fcc Ir, fcc Au and α-Ga.", "Our list of phases has no other structure of this formula, so none was compared."], "structure": {"cell": {"a": 4.153, "c": 11.213}, "sites": [["Ca", "2g", 0, 0.5, 0.2463], ["Ir", "1a", 0, 0, 0], ["Au", "1b", 0.5, 0.5, 0], ["Au", "2g", 0, 0.5, 0.6445], ["Ga", "1c", 0.5, 0.5, 0.5], ["Ga", "1d", 0, 0, 0.5], ["Ga", "2g", 0, 0.5, 0.8702]], "relaxed_in": "r²SCAN", "before_relaxation": {"source": "a calculated one from the Alexandria database", "space_group": "P-4m2", "cell": {"a": 4.158, "c": 11.558}, "sites": [["Ca", "2g", 0, 0.5, 0.2421], ["Ir", "1a", 0, 0, 0], ["Au", "1b", 0.5, 0.5, 0], ["Au", "2g", 0, 0.5, 0.6488], ["Ga", "1c", 0.5, 0.5, 0.5], ["Ga", "1d", 0, 0, 0.5], ["Ga", "2g", 0, 0.5, 0.87]]}}, "values": {"formation_energy_eV_per_atom": -0.616, "energy_above_hull_meV_per_atom": 40, "cohesive_energy_eV_per_atom": 3.91, "band_gap_eV": 0.0, "states_at_fermi_level_per_eV_per_atom": 0.32, "unenhanced_sommerfeld_coefficient_mJ_per_K2_per_mol_of_atoms": 0.76, "density_g_per_cm3": 9.81, "volume_Å3_per_atom": 19.34, "magnetic_order": "none", "formation_energy_with_spin_orbit_eV_per_atom": -0.633, "band_gap_with_spin_orbit_eV": 0.0, "states_at_fermi_level_with_spin_orbit_per_eV_per_atom": 0.32, "dimensions_of_bonding": 3, "is_polar": false, "nearest_neighbours_Å": {"Au–Ga": 2.53, "Ir–Ga": 2.54, "Ca–Au": 3.18}, "neighbours": {"Ca": "6 Au (4 at 3.18 and 2 at 3.46 Å), 8 Ga (4 at 3.21 and 4 at 3.52 Å) and 2 Ir at 3.46 Å", "Ir": "4 Ga at 2.54 Å, 4 Au at 2.94 Å and 4 Ca at 3.46 Å [distorted cuboctahedron]", "Au1": "4 Ga at 2.54 Å, 4 Ir at 2.94 Å and 4 Ca at 3.46 Å [distorted cuboctahedron]", "Au2": "5 Ga (1 at 2.53 and 4 at 2.63 Å) and 4 Ca at 3.18 Å", "Ga1 and Ga2": "4 Au at 2.63 Å, 4 Ga at 2.94 Å and 4 Ca at 3.52 Å [distorted cuboctahedron]", "Ga3": "3 Au (1 at 2.53 and 2 at 2.54 Å), 2 Ir at 2.54 Å and 4 Ca at 3.21 Å"}, "lowest_mixture_of_other_formulas": [{"formula": "CaAu2Ga", "space_group": "Pnma", "share_of_atoms": 0.533, "formation_energy_eV_per_atom": -0.683, "structure_is_from": "OQMD"}, {"formula": "Ca2Ir3Ga9", "space_group": "Cmcm", "share_of_atoms": 0.311, "formation_energy_eV_per_atom": -0.627, "structure_is_by_analogy": true}, {"formula": "Ir3Ga5", "space_group": "P-4n2", "share_of_atoms": 0.089, "formation_energy_eV_per_atom": -0.517, "structure_is_from": "the Materials Project"}, {"formula": "Ca2Au3Ga", "space_group": "Cm", "share_of_atoms": 0.067, "formation_energy_eV_per_atom": -0.767, "structure_is_by_analogy": true}], "energy_above_that_mixture_meV_per_atom": 40}, "notes_on_the_results": {"notes": ["No lower state came from starting with parallel spins."]}, "run_times": {"relaxation_and_ground_state": ["The learned potential PET-MAD, first guess at the structure, which DFT may not use (10 atoms): 14 s on 4 vCPUs (Intel Xeon).", "Our DFT code, r²SCAN single point, 5 runs (10 atoms): from 18 s (64 k-points, spin-polarised) to 41 s (196 k-points, spin-polarised, light settings) on 4 vCPUs (Intel Xeon), summing to 2.5 min.", "Our DFT code, r²SCAN relaxation (10 atoms, 196 k-points, 7 steps): 57 s on 4 vCPUs (Intel Xeon).", "Our DFT code, r²SCAN relaxation (10 atoms, 432 k-points, 4 steps): 26 s on 16 vCPUs (Intel Xeon).", "Our DFT code, r²SCAN single point with band energies (10 atoms, 256 k-points, bands at 121 k-points): 22 s on 16 vCPUs (Intel Xeon).", "Our DFT code, r²SCAN single point with density of states (10 atoms, 147 k-points, 1,176-point k-mesh for the density of states): 20 s on 16 vCPUs (Intel Xeon).", "Our DFT code, r²SCAN+SOC single point with density of states (10 atoms, 147 k-points, 1,176-point k-mesh for the density of states): 62 s on 16 vCPUs (Intel Xeon).", "Together these used 49 vCPU-minutes."]}}